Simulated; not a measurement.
{"formula": "TcBr3", "space_group": "Pmmn", "property": "relaxed structure and formation energy", "method": {"name": "r²SCAN+rVV10", "program": "dft", "known_error": "On crystals of molecules or chains in our tests, it missed measured formation enthalpies by 0.07 eV per atom and volumes by 3% on average. Its competing phases and elements may have used any of our builds. Put on one zero, their energies agreed within 0.13 meV per atom in nine of ten, but about one magnetic run in fifty ended in another state."}, "notes": ["The hull is built from a list of measured and predicted phases of these elements, in the same method. Most of those were relaxed by a learned potential and then loosely by DFT, which in a few left the potential's cell as it was.", "In our tests the cohesive energies of 22 transition metals missed by 0.4 eV per atom on average, and a compound carries its elements' errors in proportion.", "The density takes Tc's mass number as 98.", "A label such as Br1 counts that element's sites, in the structure's order.", "The formation energy is relative to hcp Tc and solid Br₂.", "A real form can lie above another if it is made at high pressure or temperature. DFT can also misrank two forms, as r²SCAN puts rutile above anatase, and hcp Co above bcc.", "Technetium has no stable isotope, so this crystal is radioactive.", "Its gap is called direct or indirect in the zone of the magnetic cell, which is twice as large as the crystal's primitive cell and folds its bands.", "Without a U, the gap in r²SCAN+rVV10 of a compound with moments on an open d shell can be several times too narrow.", "r²SCAN+rVV10 can choose the wrong magnetic order, or give one to a crystal that really has none."], "values": {"formation_energy_eV_per_atom": -0.499, "energy_above_hull_meV_per_atom": 31, "cohesive_energy_eV_per_atom": 3.27, "band_gap_eV": 0.47, "gap_is_direct": false, "least_direct_gap_eV": 0.48, "density_g_per_cm3": 5.14, "volume_Å3_per_atom": 27.28, "magnetic_order": "antiferromagnetic", "kind_of_order_is_decided_in_this_method": true, "net_moment_μB_per_formula_unit": 0.0, "dimensions_of_bonding": 1, "is_polar": false, "nearest_neighbours_Å": {"Tc–Br": 2.51}, "neighbours": {"Tc": "6 Br (3 at 2.51 and 3 at 2.55 Å) and 1 Tc at 2.74 Å [TcBr₆ octahedron, angles 83 to 93°]", "Br1": "2 Tc at 2.51 Å (66° apart)", "Br2": "2 Tc at 2.55 Å (80° apart)", "Br3": "2 Tc at 2.51 Å (66° apart)", "Br4": "2 Tc at 2.55 Å (80° apart)"}, "lowest_mixture_of_other_formulas": [{"formula": "TcBr4", "space_group": "Pbca", "share_of_atoms": 0.938, "formation_energy_eV_per_atom": -0.566, "structure_is_from": "the Materials Project"}, {"formula": "Tc", "share_of_atoms": 0.062}], "energy_above_that_mixture_meV_per_atom": 31}, "measured": ["Measured at 149 K: a = 5.975 Å, b = 11.062 Å and c = 6.387 Å (Poineau et al., Journal of the American Chemical Society, 2008; COD 4103825). The relaxed volume is 3.4% larger. In the measured cell, the relaxed fractional coordinates put every atom within 0.11 Å of its measured place.", "Measured: volume 26.39 Å³/atom (149 K, diffraction)."], "structure": {"origin_choice": 2, "cell": {"a": 6.026, "b": 11.197, "c": 6.47}, "sites": [["Tc", "4f", 0.023, 0.25, 0.242], ["Br", "2a", 0.25, 0.25, 0.9167], ["Br", "2b", 0.25, 0.75, 0.4559], ["Br", "4e", 0.25, 0.0869, 0.404], ["Br", "4e", 0.25, 0.599, 0.9086]], "relaxed_in": "r²SCAN+rVV10", "before_relaxation": {"source": "a measured one from the Crystallography Open Database", "space_group": "Pmmn", "origin_choice": 2, "cell": {"a": 5.975, "b": 11.062, "c": 6.387}, "sites": [["Tc", "4f", 0.0061, 0.25, 0.2483], ["Br", "2a", 0.25, 0.25, 0.9311], ["Br", "2b", 0.25, 0.75, 0.4391], ["Br", "4e", 0.25, 0.091, 0.4075], ["Br", "4e", 0.25, 0.5938, 0.9081]]}}, "notes_on_the_results": {"notes": ["DFT reaches this structure both by itself and after a learned potential has taken the relaxation's first steps. No distortion of lower symmetry was looked for, except any that an order of spins or orbitals brings, so the crystal may be unstable against one.", "Through its 6 Br, Tc shares faces with 2 Tc.", "The strongest bonds, judged by their lengths, form chains, and the shortest contact between those is Br–Br at 3.79 Å.", "Another structure of this formula, one built by analogy with a form of TcCl₃, in space group R-3m, lies 22 meV per atom below the crystal. That structure has a formation energy of −0.521 eV per atom and 29.4 Å³ per atom, and is listed with 24 atoms in its primitive cell. On its own mesh of k-points, that structure's gap is 0.8 eV in r²SCAN+rVV10 (a full calculation may find another magnetic order, and a gap that differs by about 1 eV).", "In its magnetic order, a distortion shifts atoms by up to 0.04 Å, which is averaged out in the structure that is given. Before that averaging, Tc has 6 Br at 2.50 to 2.57 Å."]}, "run_times": {"relaxation_and_ground_state": ["r²SCAN+rVV10 single point, 4 runs (16 atoms): from 15 s (48 k-points, light settings) to 24 s (24 k-points, spin-polarised) on 4 vCPUs (AMD EPYC), summing to 81 s.", "r²SCAN+rVV10 single point, 54 runs (spin-polarised): from 7 s (16 atoms, 48 k-points, light settings) to 2.6 min (32 atoms, 64 k-points) on 16 vCPUs (AMD EPYC), summing to 20 min.", "r²SCAN+rVV10 relaxation, 41 runs (spin-polarised): from 15 s (16 atoms, 100 k-points, 2 steps) to 7.4 min (32 atoms, 30 k-points, 11 steps) on 16 vCPUs (AMD EPYC), summing to 49 min.", "r²SCAN+rVV10 single point, 4 runs (16 atoms, 24 k-points, spin-polarised): 22 to 32 s each on 4 vCPUs (AMD EPYC), summing to 1.8 min.", "r²SCAN+rVV10 single point, 2 runs (16 atoms, 128 k-points, spin-polarised): 22 s each on 16 vCPUs (AMD EPYC).", "r²SCAN+rVV10 relaxation, 10 runs (16 atoms, spin-polarised): from 23 s (192 k-points, 2 steps) to 45 s (90 k-points, 8 steps) on 16 vCPUs (AMD EPYC), summing to 5.9 min.", "r²SCAN+rVV10 single point with band energies, 2 runs (32 atoms, 45 k-points, spin-polarised): 38 s (bands at 19 k-points) and 84 s (bands at 74 k-points) on 16 vCPUs (AMD EPYC).", "Together these used 21 vCPU-hours."]}}